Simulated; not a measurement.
{"formula": "LiGa(PO4)F", "space_group": "P-1", "property": "electric field gradients and quadrupole couplings", "method": {"name": "r²SCAN", "program": "dft", "known_error": "In our tests on 74 crystals, 83 quadrupole couplings of various elements lay typically 10% from the measured ones, and within 25% four times in five, though small ones can be far off."}, "notes": ["The gradients are for atoms at rest. Vzz is the tensor's principal value of largest size. A coupling is the size of eQVzz/h, for the isotope's tabulated quadrupole moment Q (Stone, IAEA, INDC(NDS)-0833, 2021). A site's number counts its element's sites in the structure's order.", "The remaining notes are on the crystal's structure and ground state.", "The gap in r²SCAN is typically 20 to 30% too narrow, by our tests."], "structure": {"cell": {"a": 5.097, "b": 5.222, "c": 7.155, "alpha": 107, "beta": 108.61, "gamma": 98.35}, "sites": [["Li", "2i", 0.2729, 0.6195, 0.1959], ["Ga", "1a", 0, 0, 0], ["Ga", "1b", 0, 0, 0.5], ["P", "2i", 0.3216, 0.6441, 0.7614], ["O", "2i", 0.1152, 0.6655, 0.8826], ["O", "2i", 0.2551, 0.7909, 0.604], ["O", "2i", 0.3067, 0.3367, 0.6548], ["O", "2i", 0.3668, 0.2398, 0.0766], ["F", "2i", 0.1278, 0.934, 0.2637]], "relaxed_in": "r²SCAN", "starting_structure": "a calculated one from the Materials Project"}, "values": {"sites": {"Li": {"Vzz_1e21_V_per_m2": 0.131, "asymmetry": 0.54, "isotope": "7Li", "quadrupole_coupling_size_MHz": 0.126, "highest_NQR_line_MHz": 0.066}, "Ga1": {"Vzz_1e21_V_per_m2": 5.98, "asymmetry": 0.49, "Vzz_axis": "towards a neighbouring F", "isotope": "69Ga", "quadrupole_coupling_size_MHz": 24.7, "highest_NQR_line_MHz": 12.9}, "Ga2": {"Vzz_1e21_V_per_m2": 7.32, "asymmetry": 0.3, "Vzz_axis": "towards a neighbouring F", "isotope": "69Ga", "quadrupole_coupling_size_MHz": 30.2, "highest_NQR_line_MHz": 15.3}, "P": {"Vzz_1e21_V_per_m2": -1.36, "asymmetry": 0.31}, "O1": {"Vzz_1e21_V_per_m2": 9.61, "asymmetry": 0.4, "isotope": "17O", "quadrupole_coupling_size_MHz": 5.95, "highest_NQR_line_MHz": 1.73}, "O2": {"Vzz_1e21_V_per_m2": 10.9, "asymmetry": 0.24, "isotope": "17O", "quadrupole_coupling_size_MHz": 6.77, "highest_NQR_line_MHz": 2.01}, "O3": {"Vzz_1e21_V_per_m2": 10.3, "asymmetry": 0.44, "isotope": "17O", "quadrupole_coupling_size_MHz": 6.38, "highest_NQR_line_MHz": 1.85}, "O4": {"Vzz_1e21_V_per_m2": 11.1, "asymmetry": 0.13, "isotope": "17O", "quadrupole_coupling_size_MHz": 6.9, "highest_NQR_line_MHz": 2.06}, "F": {"Vzz_1e21_V_per_m2": 9.92, "asymmetry": 0.71}}}, "ground_state": {"method": "r²SCAN", "program": "dft", "energy_above_hull_meV_per_atom": 0, "magnetic_order": "none"}, "notes_on_the_results": {"notes": ["By Löwdin's projections, Ga1's p orbital along the axis of Vzz holds 0.36 electrons, and the two across it 0.43 each on average; Ga2's p orbital along the axis of Vzz holds 0.35 electrons, and the two across it 0.43 each on average. These counts move charge from anions to cations, so they compare only between sites with like neighbours, and to about 0.03 electron. In our tests an imbalance of under 0.2 electron followed the gradient poorly."]}, "run_times": {"this_property": ["r²SCAN single point with electric field gradients (16 atoms, 270 k-points): 6 s on 16 vCPUs (AMD EPYC).", "r²SCAN single point (16 atoms, 270 k-points): 7 s on 16 vCPUs (AMD EPYC).", "Together these used 3.5 vCPU-minutes."]}}